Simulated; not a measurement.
{"formula": "SrPt2Ge2", "space_group": "I4/mmm", "property": "electric field gradients and quadrupole couplings", "method": {"name": "r²SCAN", "program": "dft", "known_error": "These runs use's own PAW data, which differ from the ground state's."}, "notes": ["The gradients are for atoms at rest. Vzz is the tensor's principal value of largest size. A coupling is the size of eQVzz/h, for the isotope's tabulated quadrupole moment Q (Stone, IAEA, INDC(NDS)-0833, 2021). A site's number counts its element's sites in the structure's order.", "Spin–orbit coupling is left out, which can move the gradients at and beside Pt. In our tests it moved some heavy elements' by next to nothing, and Bi's in Bi₂Se₃ by over half."], "values": {"sites": {"Sr1": {"Vzz_1e21_V_per_m2": -3.08, "asymmetry": 0.0, "isotope": "87Sr", "quadrupole_coupling_size_MHz": 22.7, "highest_NQR_line_MHz": 3.79}, "Sr2": {"Vzz_1e21_V_per_m2": 0.63, "asymmetry": 0.0, "isotope": "87Sr", "quadrupole_coupling_size_MHz": 4.68, "highest_NQR_line_MHz": 0.78}, "Pt1": {"Vzz_1e21_V_per_m2": -4.18, "asymmetry": 0.0, "Vzz_axis": "along c (towards a neighbouring Ge)"}, "Pt2": {"Vzz_1e21_V_per_m2": 4.03, "asymmetry": 0.05, "Vzz_axis": "along c"}, "Ge1": {"Vzz_1e21_V_per_m2": -7.54, "asymmetry": 0.0, "isotope": "73Ge", "quadrupole_coupling_size_MHz": 35.7, "highest_NQR_line_MHz": 5.95}, "Ge2": {"Vzz_1e21_V_per_m2": -0.97, "asymmetry": 0.0, "isotope": "73Ge", "quadrupole_coupling_size_MHz": 4.58, "highest_NQR_line_MHz": 0.763}, "Ge3": {"Vzz_1e21_V_per_m2": 5.99, "asymmetry": 0.0, "isotope": "73Ge", "quadrupole_coupling_size_MHz": 28.4, "highest_NQR_line_MHz": 4.73}}}, "structure": {"cell": {"a": 4.403, "c": 30.758}, "sites": [["Sr", "2a", 0, 0, 0], ["Sr", "4e", 0, 0, 0.3319], ["Pt", "4e", 0, 0, 0.2097], ["Pt", "8g", 0, 0.5, 0.0844], ["Ge", "4d", 0, 0.5, 0.25], ["Ge", "4e", 0, 0, 0.1268], ["Ge", "4e", 0, 0, 0.4548]], "relaxed_in": "r²SCAN", "starting_structure": "a calculated one from the Materials Cloud three-dimensional crystals database, as copied in the data set Massive Atomic Diversity"}, "ground_state": {"method": "r²SCAN", "program": "dft", "energy_above_hull_meV_per_atom": 33, "magnetic_order": "none"}, "notes_on_the_results": {"notes": ["By Löwdin's projections in the DFT code, Pt1's d orbitals hold 8.97 electrons, and dxy + dx²−y² − (dxz + dyz)/2 − dz² is −0.09, with z along the axis of Vzz; Pt2's d orbitals hold 9.02 electrons, and dxy + dx²−y² − (dxz + dyz)/2 − dz² is −0.04, with z along the axis of Vzz. These counts move charge from anions to cations, so they compare only between sites with like neighbours, and to about 0.03 electron. A positive imbalance makes Vzz more positive, but uneven p orbitals, which aren't counted, often outweigh it.", "The gradient at Pt1 and Pt2 is what is left of large parts that cancel.", "At Sr1, Sr2, Ge1, Ge2 and Ge3, a coarser mesh of k-points may change the gradient by up to a quarter, or by 0.04 × 10²¹ V/m² where it is small.", "We haven't compared a gradient at Pt1 and Pt2 with measurement, so the known error doesn't cover it.", "The remaining notes are on the crystal's structure and ground state.", "The crystal lies 33 meV per atom above another structure of this formula, one built by analogy with a form of CaPt₂Ge₂, in space group P2_1/c."]}, "run_times": {"this_property": ["r²SCAN single point with electric field gradients (15 atoms, 675 k-points): 31 s on 4 vCPUs (AMD EPYC).", "r²SCAN single point with electric field gradients on a coarser k-mesh as a check (15 atoms, 288 k-points): 63 s on 4 vCPUs (Intel Xeon).", "r²SCAN single point (15 atoms, 288 k-points): 44 s on 4 vCPUs (AMD EPYC).", "Together these used 9.2 vCPU-minutes."]}}